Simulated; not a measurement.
{"formula": "YAgZnF6", "space_group": "P-31c", "property": "Seebeck coefficient against doping and temperature", "of": {"carriers": "holes"}, "method": {"name": "Boltzmann equation at a constant relaxation time, on HSE06's bands with spin–orbit coupling, as our own script fitted them to its levels and r²SCAN's", "program": "The DFT code and BoltzTraP2 26.3.1", "known_error": "In our only tests with gaps over 1 eV in r²SCAN, on three oxides and TiCoSb, whose gaps reach 2.2 eV, it fell short of all 14 measured coefficients, typically by a third. Our checks add no k-points between the lines that a note describes, so a value can occasionally be off by several times what they show, above all where many bands cross near an edge, as in a supercell."}, "notes": ["Each mass is that of one parabolic band with as many holes and the same conductivity or Seebeck coefficient.", "The values without an axis are for grains of all orientations side by side.", "While one sign of carrier conducts, the coefficient depends on how the relaxation time changes with energy, and not on its length. The second set of values has scattering in proportion to the density of states, which in doped crystals missed measurements by more, nearly always falling short, and sometimes had the wrong sign.", "Doping only moves the Fermi level in the static crystal's bands, which is crude at 10²¹ per cm³. Phonon drag and polarons are left out, and whether the crystal can be so doped or so heated isn't calculated.", "The remaining notes are on the crystal's structure and ground state.", "r²SCAN puts Cu's and Ag's filled d levels too high, so such a compound's gap is typically 1 to 2 eV too narrow, and can close."], "caution": "Some of these results are doubtful; see the notes after them.", "values": {"net_doping_per_cm3": [1e+18, 1e+19, 1e+20, 1e+21], "seebeck_coefficient_microvolt_per_K": {"300 K": [811, 613, 414, 214], "600 K": [852, 654, 455, 255], "900 K": [868, 670, 471, 271]}, "seebeck_coefficient_with_scattering_by_density_of_states_microvolt_per_K": {"300 K": [793, 595, 397, 202], "600 K": [846, 648, 449, 250], "900 K": [866, 667, 469, 269]}, "seebeck_coefficient_by_axis_microvolt_per_K": {"a": {"300 K": [809, 610, 412, 211], "600 K": [848, 650, 451, 251], "900 K": [865, 667, 468, 268]}, "c": {"300 K": [815, 617, 418, 219], "600 K": [null, null, null, null], "900 K": [null, null, null, null]}}, "conductivity_over_relaxation_time_1e18_per_ohm_m_s": {"300 K": [0.0024, 0.024, 0.24, 2.2], "600 K": [0.0014, 0.014, 0.14, 1.3], "900 K": [0.00094, 0.0094, 0.093, 0.9]}, "conductivity_over_relaxation_time_by_axis_1e18_per_ohm_m_s": {"a": {"300 K": [0.0022, 0.022, 0.22, 2.0], "600 K": [0.0012, 0.012, 0.12, 1.2], "900 K": [0.00083, 0.0083, 0.082, 0.79]}, "c": {"300 K": [0.0028, 0.028, 0.28, 2.6], "600 K": [null, null, null, null], "900 K": [null, null, null, null]}}, "fermi_level_below_the_valence_band_top_eV": {"300 K": [-0.2, -0.14, -0.08, -0.01], "600 K": [-0.44, -0.32, -0.2, -0.08], "900 K": [-0.7, -0.52, -0.34, -0.16]}, "conductivity_mass_in_electron_masses": {"300 K": [12, 12, 12, 13], "600 K": [21, 21, 21, 22], "900 K": [30, 30, 30, 31]}, "seebeck_mass_in_electron_masses": {"300 K": [12, 12, 12, 11], "600 K": [8.0, 8.0, 8.0, 7.6], "900 K": [6.1, 6.1, 6.0, 5.8]}, "highest_power_factor_over_relaxation_time_1e10_W_per_m_K2_s": {"300 K": 10, "600 K": 8.4, "900 K": 6.6}, "doping_at_that_power_factor_per_cm3": {"300 K": 1e+21, "600 K": 1e+21, "900 K": 1e+21}, "seebeck_coefficient_at_that_power_factor_microvolt_per_K": {"300 K": 214, "600 K": 255, "900 K": 271}, "gap_of_these_bands_eV": 4.52}, "structure": {"cell": {"a": 5.696, "c": 9.61}, "sites": [["Ag", "2b", 0, 0, 0], ["Y", "2c", "1/3", "2/3", 0.25], ["Zn", "2d", "2/3", "1/3", 0.25], ["F", "12i", 0.0195, 0.3768, 0.637]], "relaxed_in": "r²SCAN", "starting_structure": "a calculated one from the Alexandria database"}, "ground_state": {"method": "r²SCAN", "program": "dft", "energy_above_hull_meV_per_atom": 118, "magnetic_order": "none"}, "notes_on_the_results": {"notes": ["The holes are so heavy that they may hop rather than move in bands, which the calculation assumes.", "The bands are r²SCAN's, corrected by a fit to HSE06's own levels at 36 k-points. Near the edges the fit misses a point that is left out of it by about 1 meV, on average.", "The bands have a gap of 4.52 eV, against a gap of 2.94 eV in r²SCAN with spin–orbit coupling.", "Within 0.3 eV of their top, the valence bands have maxima at Γ (one valley), at Γ (one valley, 0.02 eV lower), at a point near k = (0.33, 0.33, 0.33) (2 valleys, 0.04 eV lower), at a point near k = (0.26, 0, 0.5) (one valley, 0.06 eV lower) and further off at other points. Here k is in the reciprocal axes of the conventional cell. Valleys with a barrier of under 15 meV between them count as one. Where two bands cross, the interpolation can make the crossing look like a valley.", "The sums count the calculated bands' states within 1.2 eV of the band edges, with BoltzTraP2's limit on the Fermi function's argument (fd._FD_XMAX) set to 60. For the second set, our script finds the mean squared velocity at each energy in bins of 0.005 meV, on up to eight randomly shifted k-meshes.", "BoltzTraP2 interpolated the bands from 150 k-points that symmetry leaves distinct, and misses further points near the edges by about 1 meV. The crystal's lattice planes lie up to 9.6 Å apart, so each k-point near a band edge was put on a line of 16 across the zone, at right angles to those planes. As a check, the sums were repeated with lines of half as many, and with a Fourier series that is smoother from one line to the next, each time with other random shifts. That changes the given tables of Seebeck coefficients and conductivities by 5% or less, with a coefficient's size taken as at least 86 μV/K and at most 500. Any that it changes by over 5%, or doesn't give, is null, as is an axis's coefficient wherever its conductivity is. So is any mass or power factor that rests on one, or itself changes by over 10%, or whose best doping isn't settled.", "The highest power factor is sought among the dopings of 10¹⁷ to 10²¹ per cm³ that give the coefficient the carriers' own sign, and leave the Fermi level within 0.5 eV of the gap. At 300, 600 and 900 K it is still rising at one of those limits."]}, "run_times": {"this_property": ["r²SCAN+SOC single point with band energies, 3 runs (18 atoms, 48 k-points): from 15 s (bands at 28 k-points) to 35 s (bands at 48 k-points) on 16 vCPUs (Intel Xeon), summing to 66 s.", "Gaussian-process model of a hybrid's correction to the bands, 3 runs: 2 to 3 s each on 4 vCPUs (Intel Xeon), summing to 7 s.", "HSE06+SOC single point with band energies, 3 runs (18 atoms, 18 k-points, light settings): from 93 s (bands at 9 k-points) to 2.4 min (bands at 12 k-points) on 32 vCPUs (Intel Xeon), summing to 5.8 min.", "r²SCAN+SOC single point with band energies, 2 runs (18 atoms, 48 k-points, bands at 56 k-points): 45 to 47 s each on 16 vCPUs (Intel Xeon).", "BoltzTraP2, band interpolation and Boltzmann transport, 3 runs (18 atoms, 12 bands): from 26 s to 34 s (both of those: 150 irreducible k-points) on 4 vCPUs (AMD EPYC), summing to 89 s.", "BoltzTraP2, band interpolation and search for valleys (18 atoms, 12 bands, 44 irreducible k-points): 4 s on 4 vCPUs (AMD EPYC).", "Together these used 3.9 vCPU-hours."]}}